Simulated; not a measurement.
{"formula": "BiGaTeO6", "space_group": "P312", "property": "vacancy", "of": {"defect": "Bi vacancy", "charge": 0}, "method": {"name": "r²SCAN supercell, relaxed in a fixed cell", "program": "dft", "known_error": "In 25 pure metals the vacancy's energy was 0.3 eV from the measured one on average and up to 1.1 eV off, and five vacancies other than O's in compounds with a gap were 0.2 to 1.1 eV too low; no alloy or metallic compound was checked, and of magnetic compounds only two oxides, whose O vacancies were 0.3 and 0.9 eV too high."}, "notes": ["It is in a supercell of 72 atoms that repeats every 10.0 Å.", "In the compound the chemical potential of Bi is at most its element's, and wherever it is lower, the vacancy costs less by as much.", "Only the neutral defect was calculated, though in a crystal with a gap a charged one may cost less.", "The values leave out spin–orbit coupling.", "The remaining notes are on the crystal's structure and ground state.", "With spin–orbit coupling a gap in r²SCAN is usually too narrow, so it needn't be nearer the real one than the gap without."], "caution": "Some of these results are doubtful; see the notes after them.", "values": {"formation_energy_with_its_atom_put_in_its_element_eV": 8.2, "the_same_with_no_atom_moved_eV": 9.06, "element_as": "rhombohedral Bi (space group R-3m)", "change_of_net_moment_muB": null}, "structure": {"cell": {"a": 5.163, "c": 5.01}, "sites": [["Bi", "1a", 0, 0, 0], ["Ga", "1d", "1/3", "2/3", 0.5], ["Te", "1f", "2/3", "1/3", 0.5], ["O", "6l", 0.3741, 0.0073, 0.2854]], "relaxed_in": "r²SCAN", "starting_structure": "a calculated one from the Open Quantum Materials Database"}, "ground_state": {"method": "r²SCAN", "program": "dft", "energy_above_hull_meV_per_atom": 0, "magnetic_order": "none"}, "notes_on_the_results": {"notes": ["In the unrelaxed cell, electrons or holes crowd the bands, for which our own rough estimate has taken 0.99 eV off. Without such corrections, relaxing gains 1.29 eV.", "Relaxing moves the nearest atoms: 6 O by 0.11 Å outwards.", "It has no moment in this cell, where both spins share an odd number of electrons equally, though a lone vacancy would have at least one unpaired. A state with 2.4 μB lies 0.03 eV lower in this cell. It was set aside, since it lies higher once each has its estimated correction for band filling. That estimate is rough for such a vacancy, so its moment is unsure. The crystal's gap in r²SCAN is 2.84 eV, and the vacancy leaves 3.0 holes in the valence band or near it. Electrons or holes crowd the band of so small a cell, and an estimate of that, 0.61 eV, has been taken off the energy. Even so, the vacancy's energy can lie 0.5 eV from a lone one's.", "Many real oxides, nitrides and halides trap a hole on one or two anions beside a cation's vacancy, and a functional without exact exchange tends to spread it. So such a vacancy's empty levels may lie much deeper in the gap, and nothing here shows that it is a shallow acceptor.", "A learned potential (PET-OMat) gave DFT its first guess. It also pushed the atoms around this vacancy to look for other minima, and the lowest that it reached in that way led DFT to a higher form. Four further starting structures for DFT had a new bond between two of the vacancy's anions, or one anion moved into the empty site. Those gave no clearly lower form. Also relaxed: the same site from a starting structure with an anion in the empty site, 0.71 eV higher (its largest move is O's 2.16 Å and its shortest new contact is O–O at 1.30 Å); the same site from a pushed guess, 0.80 eV higher (its largest move is O's 1.10 Å and its shortest new contact is O–O at 1.29 Å).", "The remaining notes are on the crystal's structure and ground state.", "Without spin–orbit coupling, a wide gap in r²SCAN of an oxide of Bi is typically within about 10% of the measured edge of absorption."]}, "run_times": {"this_property": ["The learned potential PET-OMat, relaxations of a supercell with a vacancy (71 atoms, 1 defect position): 71 s on 16 vCPUs (AMD EPYC).", "r²SCAN relaxation in a fixed cell, 13 runs (2×2×2 k-mesh): from 21 s (71 atoms, 6 steps) to 91 s (71 atoms, spin-polarised, 7 steps) on 16 vCPUs (AMD EPYC), summing to 12 min.", "r²SCAN single point, 14 runs (71 atoms): from 24 s (2×2×2 k-mesh, spin-polarised) to 2.0 min (3×3×3 k-mesh, spin-polarised) on 16 vCPUs (AMD EPYC), summing to 9.1 min.", "r²SCAN single point, 2 runs: 11 s (9 atoms, 6×6×6 k-mesh) and 29 s (71 atoms, 2×2×2 k-mesh) on 4 vCPUs (AMD EPYC).", "Together these used 5.9 vCPU-hours.", "Its runs, timed or not, include those on the perfect crystal, but not any shared ones behind its element's energy."]}}